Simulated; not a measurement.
{"formula": "NaSbF6", "space_group": "Fm-3m", "property": "relaxed structure and formation energy", "method": {"name": "r²SCAN", "program": "dft", "known_error": "On oxides and halides in our tests, it missed measured formation enthalpies by 0.07 eV per atom and volumes by 1% on average. Its competing phases and elements may have used any of our builds. Put on one zero, their energies agreed within 0.13 meV per atom in nine of ten, but about one magnetic run in fifty ended in another state."}, "notes": ["The values with spin–orbit coupling rest on a further run, with no atom moved. All the others leave it out.", "The hull is built from a list of measured and predicted phases of these elements, in the same method. Most of those were relaxed by a learned potential and then loosely by DFT, which in a few left the potential's cell as it was.", "The formation energy is relative to bcc Na, rhombohedral Sb and F₂ molecules.", "A real form can lie above another if it is made at high pressure or temperature. DFT can also misrank two forms, as r²SCAN puts rutile above anatase, and hcp Co above bcc.", "The gap of a halide in r²SCAN is typically 25 to 35% too narrow, by our tests."], "caution": "Some of these results are doubtful; see the notes after them.", "structure": {"cell": {"a": 8.315}, "sites": [["Na", "4a", 0, 0, 0], ["Sb", "4b", 0.5, 0.5, 0.5], ["F", "24e", 0.2726, 0, 0]], "relaxed_in": "r²SCAN", "before_relaxation": {"source": "a calculated one from the Materials Project", "space_group": "Fm-3m", "cell": {"a": 8.269}, "sites": [["Na", "4a", 0, 0, 0], ["Sb", "4b", 0.5, 0.5, 0.5], ["F", "24e", 0.2713, 0, 0]]}}, "values": {"formation_energy_eV_per_atom": -2.723, "energy_above_hull_meV_per_atom": 7, "cohesive_energy_eV_per_atom": 3.84, "band_gap_eV": 6.26, "gap_is_direct": true, "least_direct_gap_eV": 6.26, "density_g_per_cm3": 2.99, "volume_Å3_per_atom": 17.97, "magnetic_order": "none", "formation_energy_with_spin_orbit_eV_per_atom": -2.718, "band_gap_with_spin_orbit_eV": 6.25, "least_direct_gap_with_spin_orbit_eV": 6.25, "dimensions_of_bonding": 3, "is_polar": false, "nearest_neighbours_Å": {"Sb–F": 1.89, "Na–F": 2.27}, "neighbours": {"Na": "6 F at 2.27 Å [NaF₆ octahedron]", "Sb": "6 F at 1.89 Å [SbF₆ octahedron]", "F": "1 Sb at 1.89 Å and 1 Na at 2.27 Å"}, "lowest_mixture_of_other_formulas": [{"formula": "SbF5", "space_group": "I4/m", "share_of_atoms": 0.75, "formation_energy_eV_per_atom": -2.399, "structure_is_by_analogy": true}, {"formula": "NaF", "space_group": "Fm-3m", "share_of_atoms": 0.25, "formation_energy_eV_per_atom": -2.951, "structure_is_from": "the Materials Project"}], "energy_above_that_mixture_meV_per_atom": -186}, "measured": ["Measured: formation enthalpy -2060 kJ/mol (298 K).", "Measured: formation enthalpy -2060 kJ/mol, or -2.669 eV/atom (298 K).", "Measured: volume 17.13 Å³/atom (diffraction)."], "notes_on_the_results": {"notes": ["A learned potential took the relaxation's first steps, and DFT finished it. Its relaxation looked for no distortion of lower symmetry, except any that an order of spins or orbitals brings. A separate calculation of its harmonic phonons, in the same method, gave an imaginary mode. That may mean that the crystal would distort at 0 K. These values are for the structure as given.", "Through its 6 F, Na shares corners with 6 Sb. Through its 6 F, Sb shares corners with 6 Na.", "The crystal lies 7 meV per atom above another structure of this formula, one built by analogy with a form of NaBiF₆, in space group R-3. That structure has a formation energy of −2.730 eV per atom and 14.9 Å³ per atom, and is listed with 8 atoms in its primitive cell. On its own mesh of k-points, that structure's gap is 6.3 eV in r²SCAN.", "The relaxed crystal is itself among the listed phases, one from the Materials Project, and the Materials Project or the COD lists a sample in its space group.", "No moments survive from a start with parallel spins.", "The band gap is direct, at Γ."]}, "run_times": {"relaxation_and_ground_state": ["r²SCAN single point, 3 runs (8 atoms): from 5 s (7×7×7 k-mesh) to 7 s (4×4×4 k-mesh) on 4 vCPUs (AMD EPYC), summing to 18 s.", "r²SCAN relaxation (8 atoms, 4×4×4 k-mesh, 5 steps): 8 s on 4 vCPUs (AMD EPYC).", "r²SCAN single point with band energies, 2 runs (8 atoms, 4×4×4 k-mesh): 6 s (bands at 2 k-points) and 7 s (bands at 32 k-points) on 4 vCPUs (AMD EPYC).", "r²SCAN+SOC single point with band energies (8 atoms, 4×4×4 k-mesh, bands at 8 k-points): 7 s on 4 vCPUs (AMD EPYC).", "Together these used 3.1 vCPU-minutes."]}}